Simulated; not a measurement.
{"formula": "Sc3AsTe2", "space_group": "C2/m", "property": "optical response and colour of a metal", "method": {"name": "r²SCAN", "program": "dft", "known_error": "In our tests on 21 metals, its reflectance near 633 nm missed the measured one by 4 percentage points in the median, but by 19 to 28 in copper, TiN and AuAl₂, and in an earlier test by 38 in VN."}, "notes": ["The spectrum is that of independent particles, without local fields or spin–orbit coupling. The free electrons' damping isn't calculated, but taken as 0.1 eV. The transitions between bands are smeared by 0.1 eV, and their lifetimes, which would smooth peaks and dips, are left out.", "A reflectance is a flat surface's at normal incidence, and the colour is that of its mirror reflection in daylight. They and ε are means over polarisations. The film is free-standing and has that mean ε, and the sunlight is AM1.5G. The sphere is far smaller than the wavelength, and a value for a range is a mean over photon energy. The dip is the lowest clear local minimum from 390 to 750 nm, and its place is only rough.", "The lowest plasmon is taken as the first energy at which ε₁ rises through zero with an ε₂ under 2, or under 5 if that zero is sharp. The strongest peak of energy loss can lie far higher. Over 8 eV ε₁ often grazes zero, so the plasmon can be many eV wide, and another zero could have counted. Its energy hasn't been tested against measurement."], "structure": {"cell": {"a": 7.028, "b": 12.148, "c": 7.101, "beta": 109.28}, "sites": [["Sc", "4i", 0.286, 0, 0.7832], ["Sc", "8j", 0.2463, 0.3213, 0.7783], ["As", "4g", 0, 0.332, 0], ["Te", "2a", 0, 0, 0], ["Te", "2d", 0, 0.5, 0.5], ["Te", "4h", 0, 0.1599, 0.5]], "relaxed_in": "r²SCAN", "starting_structure": "a calculated one from the Alexandria database"}, "values": {"unscreened_plasma_energy_of_free_electrons_eV": 3.13, "least_unscreened_plasma_energy_over_polarisations_eV": 2.51, "polarisation_of_plasmon_and_onset": "in the direction in which the crystal conducts best", "lowest_plasmon_eV": 17.19, "interband_onset_eV": null, "reflectance_percent": {"450 nm": 30, "550 nm": 28, "633 nm": 26, "650 nm": 26}, "permittivity_at_633_nm": {"ε1": 5.1, "ε2": 5.7}, "dip_in_reflectance": {"wavelength_nm": 660, "reflectance_percent": 26}, "interband_ε2": {"0.5 eV": 19, "0.75 eV": 14, "1 eV": 13, "1.25 eV": 9.6, "1.5 eV": 6.9, "2 eV": 5.7, "3 eV": 7.6, "5 eV": 9.4}, "colour_CIELAB": {"L*": 60, "a*": -1, "b*": -3, "C*": 3}, "sunlight_absorbed_by_an_opaque_piece_percent": 61, "daylight_through_a_10_nm_film_percent": 54, "width_of_hyperbolic_range_eV": 0.23, "absorption_of_a_small_sphere_in_water_um2_per_um3": {"400 to 700 nm": 12, "700 to 1350 nm": 13}, "mean_interband_ε2_from_800_to_2500_nm": 12}, "ground_state": {"method": "r²SCAN", "program": "dft", "energy_above_hull_meV_per_atom": 41, "magnetic_order": "none"}, "notes_on_the_results": {"notes": ["The free electrons' plasma energy is 3.13 eV (3.5 along b, 3.3 nearly perpendicular to the bc plane and 2.5 at 7° from c). The plasmon is given for light polarised in the direction in which the crystal conducts best. That polarisation's ε₁ first rises through zero at 1.39 eV, but with an ε₂ of 5.5 that is too damped to count as a plasmon. The lowest zero that is sharp, or has little loss, is the plasmon at 17.19 eV.", "Up to 8 eV, the mean ε₂ of the transitions between bands has a local peak of 11 at 4.4 eV. For light polarised in the direction in which the crystal conducts best, the ε₂ of the transitions between bands is already over 1 at 0.3 eV, the lowest energy that is looked at, so no onset is given. A clear window, in which it stays under 1 just above the plasmon, is looked for only where the plasmon lies under 5 eV.", "At 633 nm, depending on the polarisation, the reflectance runs from 25 to 29%, a contrast of 4 points.", "Between 0.5 and 5 eV, a small sphere of it in water absorbs with its most prominent peak at 1.32 eV, where its cross-section for each volume is 17 μm² per μm³ and ε is −1.4 + 5.9i for the polarisation that absorbs most. By 5 eV that cross-section has risen further, to 50. The sphere's plasmon needs ε₁ near −3.5 and a small ε₂.", "From 0.68 eV to 0.91 eV the crystal is hyperbolic: ε₁ is negative for one polarisation and positive for another, and in both larger in size than ε₂. The loss matters least at 0.80 eV, where ε is −20 + 14i along b and 16 + 9.5i perpendicular to the ab plane. Its lower end is set by the positive ε₁, and just beyond it ε is 6.5 + 6.7i perpendicular to the ab plane. Its upper end is set by the positive ε₁, and just beyond it ε is 18 + 19i perpendicular to the ab plane."]}, "run_times": {"this_property": ["r²SCAN single point with independent-particle optics (12 atoms, 6×6×6 k-mesh, 110 empty bands): 39 min on 16 vCPUs (AMD EPYC)."]}}